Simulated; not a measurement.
{"fragment": "cyclo[CCHCHCHCH]", "formula": "C5H4", "covered_by": "Co(Cp)*, 3 in the cell, or 2.0 a nm²", "abbreviations": {"Cp": "cyclopentadienyl, C5H5"}, "face": "CoSi₂(111)", "about": "Part of a network of reactions for the thermal atomic layer deposition of CoSi2 on itself. The slab was cut from the crystal at rev-vdW-DF2's lattice (a = 5.349 Å), and is 10.7 Å thick, with its lowest 50% of atoms held and Si outermost. In rev-vdW-DF2 it had the lowest surface energy of 18 endings of 9 low-index faces that aren't polar, each in its smallest cell, at chemical potentials midway between those of the film's equilibria with its two neighbouring solids. In rev-vdW-DF2's tests of this slab with Cl, CO and an adatom, a finer k-mesh than the energies' moved an energy of adsorption by up to 0.02 eV (1.6%), a wider cell (where the site was the same) by 0.01 eV (1.2%), and more held layers by 0.09 eV (7.5%), where the percentages are of those energies' mean size.", "method": "Plane-wave PAW DFT in our DFT code. rev-vdW-DF2 made the structures and vibrations, from starts that learned potentials proposed, and r²SCAN+rVV10, optB88-vdW and RPBE are single points on those structures. optB88-vdW is close kin to rev-vdW-DF2, so their agreement shows little. RPBE has no dispersion, so it binds large fragments too weakly, to the slab and to each other. A star marks what is adsorbed. Energies are electronic, with no zero-point energy unless they say so. PET-MAD ran with D3 dispersion. The slab is Co48Si96, with its lowest 72 atoms held, in a cell of 1.49 nm² by 27.5 Å, with a dipole correction. Its k-mesh is 2×2 shifted for structures and 3×3 shifted for energies, which are extrapolated from a Gaussian smearing of 0.2 eV. Each energy had a search for lower electronic states. rev-vdW-DF2's also tested for a magnet, and the other methods have spin only where it found one. In a bond or a structure the slab's atoms are marked (s) and the layer's (l), and z is from the slab's highest atom under the layer alone. Atoms count as bonded within 1.22 times the sum of their covalent radii plus 0.1 Å, and hollows of different stacking aren't told apart. Wavenumbers are with the slab held still, so by the reduced mass the stretch of a bond to one of its atoms is too low, by up to about half where that atom is much the lighter. The layer is held still too, so the stretch of a heavy atom's bond to one of its light atoms can be several times too low. The layer's copies are spectators, and whatever the equation names is added to them. Every structure has that same count, which stay whole on the slab but are arranged anew, and its energy is taken against the layer alone, as its own search arranged it, which needn't be the lowest way. What is added can squeeze the spectators into the rest of a small cell, which can cost more than on a wide face at this coverage. Only a metal atom that is added, bare or in a complex, may bond to spectators, and not if one of its ligands is their like. Any other bond to one counts as another species, and so as another step. Whether such a layer would form, or last at a process's temperature, isn't tested here.", "the_layer_alone_in_rev-vdW-DF2": {"copies_by_their_bonds": {"Co to 3 Co and 4 Si": 3}}, "known_errors": ["Against 9 binding energies of H, O and small molecules on Ru, Rh and Ir, derived from measurements, the mean absolute error was 0.33 eV (29% of the mean size) in rev-vdW-DF2, 0.49 (43%) in r²SCAN+rVV10, 0.33 (29%) in optB88-vdW and 0.29 (25%) in RPBE. In rev-vdW-DF2, all of them were too strong. RPBE's error is mostly that of NH₃ and two alkanes, which it binds too weakly or not at all. In rev-vdW-DF2, 7 differences between them of over 0.2 eV (0.61 on average) were 25% off, and 100% had the right sign. So rev-vdW-DF2 missed our pass mark (0.2 eV and 25%, with differences under 50% off and 85% right in sign). Trends between faces are barely tested. No measured case had a halogen, a precursor or a large ligand, or was on Mo or a compound.", "That check is of clean faces. Among spectators only two values were checked, water's binding among O on Ru and CO's barrier to burning among O on Rh (with 0.44 of a layer, against the measured 0.5), and the mean absolute error was 0.18 eV (20% of the mean size) in rev-vdW-DF2, 0.33 (37%) in r²SCAN+rVV10, 0.18 (21%) in optB88-vdW and 0.27 (30%) in RPBE. These are too few for a pass.", "A lower arrangement may exist. A fragment that is no step's reactant has seldom had such a start.", "Of 161 random states and tops on covered faces, a search twice as long from another seed found one lower by over 0.1 eV for 29 (18%), by 1.12 eV at most, and only a higher one for 25. It found one for 1 of the 2 that had none.", "In 14 random cases with no spin in the narrower cells, VASP's r²SCAN+rVV10 gave the saddles' heights over their two ends within 0.008 eV of this program's on average (1.0% of their mean size), and 0.04 eV at worst."], "search": "The learned potential PET-MAD relaxed 56 starts, and then 32 changes to the lowest. Some were set aside, as it bonded to a spectator (7 starts); a spectator broke up (5 starts). Another learned potential relaxed the lowest again. DFT relaxed 4 of the proposed structures.", "reaction": "5 CH4(g) → cyclo[CCHCHCHCH]* + 8 H2(g)", "its_energy_eV": {"covered": {"rev-vdW-DF2": 5.75, "r²SCAN+rVV10": 6.51, "optB88-vdW": 5.65, "RPBE": 7.55, "range": "1.90 eV, 30% of their mean size (0.86 eV without RPBE)", "signs": "agree"}, "clean": {"rev-vdW-DF2": 5.64, "r²SCAN+rVV10": 6.26, "optB88-vdW": 5.64, "RPBE": 7.08}}, "rise_from_the_clean_face_eV": {"rev-vdW-DF2": 0.11, "r²SCAN+rVV10": 0.25, "optB88-vdW": 0.01, "RPBE": 0.47, "range": "0.46 eV, 219% of their mean size (0.24 eV without RPBE)", "signs": "too near zero to tell"}, "in_rev-vdW-DF2": {"bonded": "C to 1 Co and 1 Si; C to 1 Si", "bonded_on_the_clean_face": "C to 1 Co and 1 Si; C to 1 Si", "bonds_to_the_slab_Å": {"C1–Si(s)": [1.89], "C1–Co(s)": [2.16], "C8–Si(s)": [2.19]}, "own_bonds_Å": {"C1–C2": 1.43, "C2–H3": 1.09, "C2–C4": 1.42, "C4–H5": 1.09, "C4–C6": 1.39, "C6–H7": 1.09, "C1–C8": 1.49, "C6–C8": 1.43, "C8–H9": 1.09}, "bader_charge_e": -1.14, "bader_charges_e": {"C1": -0.75, "C2": -0.1, "H3": 0.03, "C4": -0.04, "H5": 0.02, "C6": -0.04, "H7": 0.02, "C8": -0.31, "H9": 0.04}, "work_function_eV": {"the_layer_alone": 3.47, "with_it": 3.59}, "wavenumbers_cm-1": "78 87 154 209 250 302 578 596 724 756 802 816 845 873 989 1014 1060 1096 1164 1248 1317 1385 1437 3066 3087 3102 3119", "to_the_nearest_spectators_Å": ["H9–H(l) 2.29", "H3–H(l) 2.35", "C1–H(l) 2.75"], "structure_Å": "C1 0.00 0.00 1.39; C2 0.57 1.08 2.13; H3 0.24 2.11 2.04; C4 1.51 0.58 3.07; H5 2.11 1.19 3.74; C6 1.56 -0.80 2.95; H7 2.21 -1.47 3.52; C8 0.70 -1.22 1.88; H9 0.18 -2.18 1.90; Co(s) 0.79 0.18 -0.62; Si(s) -1.43 0.10 0.16; Si(s) 1.81 -1.79 0.08; H(l) 1.26 -3.95 2.85; H(l) 1.21 4.11 2.82; H(l) -1.96 -1.16 2.94"}, "notes": ["Some of the clean face's values are from a cell of another width."], "run_times": ["a search for a fragment's layers with the learned potential PET-MAD (232 atoms): 5,628 s on 16 vCPUs (AMD EPYC).", "anneals by molecular dynamics, and relaxations with a learned potential, and not DFT (177 atoms): 134 s on one shared H100.", "relaxations with a learned potential, and not DFT, 2 runs (177 to 186 atoms): 2 s each on one shared H100.", "rev-vdW-DF2 relaxation of a slab in our DFT code, 8 runs (177 to 186 atoms): 290 to 2,915 s each on 16 vCPUs (AMD EPYC, Intel Xeon).", "rev-vdW-DF2 single point on a slab in our DFT code, with a search for lower electronic states, 4 runs (177 to 186 atoms): 52 to 2,363 s each on 16 vCPUs (AMD EPYC, Intel Xeon).", "a search for a fragment's poses with the learned potential PET-MAD (153 atoms): 1,818 s on 16 vCPUs (Intel Xeon).", "a search for a fragment's poses among spectators with the learned potential PET-MAD (186 atoms): 1,116 s on 16 vCPUs (AMD EPYC).", "r²SCAN+rVV10 single point on a slab in our DFT code, with a search for lower electronic states, 2 runs (177 to 186 atoms): 588 to 832 s each on 16 vCPUs (Intel Xeon).", "optB88-vdW single point on a slab in our DFT code, with a search for lower electronic states, 2 runs (177 to 186 atoms): 166 to 266 s each on 16 vCPUs (AMD EPYC, Intel Xeon).", "RPBE single point on a slab in our DFT code, with a search for lower electronic states, 2 runs (177 to 186 atoms): 72 to 105 s each on 16 vCPUs (AMD EPYC, Intel Xeon).", "rev-vdW-DF2 force constants of an adsorbate by finite differences in our DFT code, 2 runs (186 atoms): 1,486 to 1,817 s each on 16 vCPUs (Intel Xeon)."]}